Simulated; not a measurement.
{"formula": "In2BiP", "space_group": "I-42d", "property": "phonon-limited electrical resistivity", "method": {"name": "An attempt at harmonic phonons and their coupling to the electrons by linear response in r²SCAN, without spin–orbit coupling", "program": "dft", "known_error": "In our tests it gave 0.35 to 1.6 times the measured resistivities of 37 compounds, and typically 0.85 times."}, "notes": ["The run wasn't on the structure given, but on the one to which it relaxes again in r²SCAN without dispersion forces."], "caution": "The crystal's structure or ground state is in some doubt; see the notes after the results.", "values": {"resistivity_300K_microohm_cm": null}, "structure": {"cell": {"a": 6.316, "c": 12.427}, "sites": [["In", "8d", 0.2927, 0.25, 0.125], ["Bi", "4a", 0, 0, 0], ["P", "4b", 0, 0, 0.5]], "relaxed_in": "r²SCAN+rVV10", "starting_structure": "a calculated one from the Alexandria database"}, "ground_state": {"method": "r²SCAN+rVV10", "program": "dft", "energy_above_hull_meV_per_atom": 37, "magnetic_order": "none"}, "notes_on_the_results": {"notes": ["No value is given. On its mesh of k-points, and without spin–orbit coupling, r²SCAN gives it a gap of about 0.2 eV, so the linear response wasn't started. The crystal may be a semiconductor, or a semimetal whose small pockets that mesh misses.", "The remaining notes are on the crystal's structure and ground state.", "The ground state's bands, in r²SCAN+rVV10, touch or overlap only slightly, and that functional can close a real gap."]}, "run_times": {"this_property": ["r²SCAN single point, 2 runs (8 atoms): 4 s (36 k-points) and 12 s (147 k-points) on 4 vCPUs.", "r²SCAN relaxation (8 atoms, 75 k-points, 4 steps): 9 s on 4 vCPUs (AMD EPYC).", "Together these used 1.7 vCPU-minutes."]}}